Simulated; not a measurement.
{"formula": "Cs2KWF6", "space_group": "R-3m", "property": "refractive index and optical absorption", "method": {"name": "r²SCAN+U by independent particles, moved to HSE06's gap, without excitons, local fields, phonons or spin–orbit coupling", "program": "dft", "known_error": "We have no test on magnets, and in our tests on 54 other crystals with direct gaps over 1.2 eV, it missed the refractive index measured below the gap by 3% on average."}, "notes": ["In a magnet one shift for all transitions is crude, and those within an ion's own shell, which colour many such crystals, are missing. If p, d or f levels of W form a band edge, spin–orbit coupling mixes them, which can brighten a weak or forbidden transition, though not one that parity forbids.", "Spin–orbit coupling, which is left out, may change the gap and this spectrum.", "The onsets share the error of HSE06's gap. In our one test on a magnet of a 4d or 5d metal HSE06's gap was about 2 eV wider than the measured one, and in 44 magnetic insulators of 3d metals it missed by 0.7 eV on average.", "The remaining notes are on the crystal's structure and ground state.", "The gap in r²SCAN+U may be too narrow, but a U on Mo or W can also open a gap in a crystal that is really a metal.", "The magnetic orders were compared without spin–orbit coupling, which is strong on W, and can change which is lowest.", "r²SCAN+U can choose the wrong magnetic order, or give one to a crystal that really has none."], "caution": "The crystal's structure or ground state is in some doubt; see the notes after the results.", "values": {"refractive_index_at_long_wavelengths": 1.54, "electronic_permittivity": 2.38, "refractive_index_at_589_nm": 1.56, "birefringence_at_long_wavelengths": 0.001, "birefringence_at_589_nm": 0.001, "abbe_number": null, "onset_of_direct_absorption_at_1_per_μm_eV": 4.84, "onset_above_band_gap_eV": 2.18, "onset_of_direct_absorption_at_10_per_μm_eV": 8.02, "direct_absorption_at_589_nm_per_μm": 0, "efficiency_of_an_ideal_solar_cell_0.5_μm_thick_by_direct_absorption_percent": 0.0}, "structure": {"cell": {"a": 6.535, "c": 33.666}, "sites": [["Cs", "6c", 0, 0, 0.1306], ["Cs", "6c", 0, 0, 0.2813], ["K", "6c", 0, 0, 0.4056], ["W", "3a", 0, 0, 0], ["W", "3b", 0, 0, 0.5], ["F", "18h", 0.1452, 0.8548, 0.0374], ["F", "18h", 0.151, 0.849, 0.4645]], "relaxed_in": "r²SCAN+U (U = 3 eV on W)", "starting_structure": "a calculated one from the Alexandria database"}, "ground_state": {"method": "r²SCAN+U", "program": "dft", "energy_above_hull_meV_per_atom": 22, "magnetic_order": "ferromagnetic", "kind_of_order_is_decided_in_this_method": false}, "notes_on_the_results": {"notes": ["Every transition is moved down by 0.34 eV, which makes the least direct gap 2.68 eV, as in HSE06. The band gap in HSE06 is 2.65 eV, and without phonons nothing is absorbed between the two.", "The transition across r²SCAN+U's least direct gap, at Γ, is forbidden or nearly so: its Kane energy 2|p|²/m is under 0.01 eV. No transition at that point up to 3.0 eV higher has a mean Kane energy of 1 eV.", "Direct absorption that is under 1 per μm, but can still matter in a thick piece, begins at the least direct gap of 2.68 eV.", "Up to 10 eV, the mean ε₂, smoothed by 0.1 eV, has a peak of 2.8 at 9.3 eV.", "The mean index rises by 0.0094 from 656 to 486 nm, for an Abbe number of 59.1, which doesn't count, since the crystal absorbs at or near those wavelengths.", "Sunlight (AM1.5G) offers 4.5 mA/cm² above the band gap of 2.65 eV, of which a film 500 nm thick on a mirror, with no reflection at its front, absorbs 0.0. With only the radiative loss of a perfect absorber with that gap, a film's efficiency would be 0.0%.", "The remaining notes are on the crystal's structure and ground state.", "The lowest calculated mixture of competing phases rests on the fitted energy of W, with which that metal's compounds are usually off by 0.1 eV for each of its atoms, and seldom by over 0.3. Alloys and other metal-rich compounds of W are left out in r²SCAN+U, and one of them might lower the mixture.", "The magnetic order is undecided, since the lowest states are too close to rank with confidence.", "The gap depends on the order: in r²SCAN+U and on the same k-points, another state, with opposed spins and no net moment, has a gap that is 0.12 eV wider."]}, "run_times": {"this_property": ["HSE06 single point with band energies (20 atoms, 25 k-points, bands at 3 k-points, spin-polarised): 83 s on 16 vCPUs (Intel Xeon).", "PBEsol+U single point (20 atoms, 16 k-points, spin-polarised): 13 s on 4 vCPUs (Intel Xeon).", "HSE06 single point (20 atoms, 25 k-points, spin-polarised): 37 s on 16 vCPUs (Intel Xeon).", "r²SCAN+U single point with independent-particle optics (20 atoms, 108 k-points, 175 bands, k·p interpolation between the k-points, spin-polarised): 65 s on 16 vCPUs (Intel Xeon).", "r²SCAN+U single point with independent-particle optics (20 atoms, 108 k-points, 1 k-point for the optics, 47 empty bands, spin-polarised): 43 s on 16 vCPUs (Intel Xeon).", "Together these used 62 vCPU-minutes."]}}